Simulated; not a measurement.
{"formula": "SrMo3(BO3)4", "space_group": "P1", "property": "altermagnetism and spin splitting", "method": {"name": "r²SCAN+U (U = 2.7 eV on Mo)", "program": "dft", "known_error": "Its classing of a given order agreed with a second analysis for all 137 antiferromagnets in our tests, so it is as sure as the calculated order and structure."}, "notes": ["These values belong to the calculated collinear order, which may well not be the real one, and another order would have others.", "The remaining notes are on the crystal's structure and ground state.", "The gap in r²SCAN+U may be too narrow, but a U on Mo or W can also open a gap in a crystal that is really a metal.", "r²SCAN+U can choose the wrong magnetic order, or give one to a crystal that really has none.", "With a U, an order of the d orbitals can distort a crystal far more than it really does."], "caution": "The crystal's structure or ground state is in some doubt; see the notes after the results.", "values": {"is_altermagnet": false, "largest_spin_moment_within_a_sphere_μB": 1.72}, "structure": {"cell": {"a": 6.252, "b": 6.254, "c": 6.315, "alpha": 103.46, "beta": 102.97, "gamma": 103.09}, "sites": [["Sr", "1a", 0, 0, 0], ["Mo", "1a", 0.0044, 0.5495, 0.4474], ["Mo", "1a", 0.4509, 0.9985, 0.5551], ["Mo", "1a", 0.5583, 0.4411, 0.9992], ["B", "1a", 0.0598, 0.5001, 0.9404], ["B", "1a", 0.4995, 0.9401, 0.062], ["B", "1a", 0.5048, 0.4975, 0.4998], ["B", "1a", 0.9463, 0.0553, 0.5019], ["O", "1a", 0.0345, 0.6207, 0.7919], ["O", "1a", 0.0883, 0.9134, 0.5036], ["O", "1a", 0.2276, 0.3925, 0.9805], ["O", "1a", 0.3655, 0.6368, 0.5005], ["O", "1a", 0.3772, 0.965, 0.2103], ["O", "1a", 0.5114, 0.0912, 0.9268], ["O", "1a", 0.512, 0.364, 0.646], ["O", "1a", 0.6079, 0.7726, 0.0223], ["O", "1a", 0.6389, 0.4894, 0.3533], ["O", "1a", 0.8002, 0.039, 0.6316], ["O", "1a", 0.9076, 0.4884, 0.0762], ["O", "1a", 0.9646, 0.1997, 0.3716]], "relaxed_in": "r²SCAN+U (U = 2.7 eV on Mo)", "starting_structure": "a calculated one from the Alexandria database"}, "ground_state": {"method": "r²SCAN+U", "program": "dft", "energy_above_hull_meV_per_atom": 53, "magnetic_order": "antiferromagnetic"}, "notes_on_the_results": {"notes": ["In the calculated order, spins are opposed in all of the Mo2–Mo3 pairs at 3.27 Å and in all of the Mo1–Mo2 pairs at 3.29 Å. An element's sites are numbered as they come in the structure. The real crystal's pattern can be another.", "It isn't an altermagnet, since a translation takes one spin's atoms to the other's, which makes the two spins' bands the same at every k-point. None of the orders that were searched is one.", "The remaining notes are on the crystal's structure and ground state.", "The crystal's structure is within 0.1 Å of space group C2.", "The crystal's relaxation began in space group R32 with 20 atoms in the primitive cell, and didn't keep that symmetry.", "Against the structure on which the magnetic orders were first compared, the lowest one's relaxation shifts atoms by up to 0.11 Å.", "A U works against bonds between atoms of Mo or W, and favours moments in their place. In this crystal, atoms of Mo or W have moments, and their polyhedra share edges or faces. Not all such neighbours really bond. But if these do, their moments, their couplings and the gap may be false, and a form with shorter bonds may be more stable. An oxide may also seem much more stable than it is: of 36 with such moments, the U lowered the energy above the hull in 28, and by over 100 meV per atom in 11."]}}